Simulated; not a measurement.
{"formula": "Y3AsP2", "space_group": "P-3m1", "property": "optical response and colour of a metal", "method": {"name": "r²SCAN", "program": "dft", "known_error": "In our tests on 21 metals, its reflectance near 633 nm missed the measured one by 4 percentage points in the median, but by 19 to 28 in copper, TiN and AuAl₂, and in an earlier test by 38 in VN."}, "notes": ["The spectrum is that of independent particles, without local fields or spin–orbit coupling. The free electrons' damping isn't calculated, but taken as 0.1 eV. The transitions between bands are smeared by 0.1 eV, and their lifetimes, which would smooth peaks and dips, are left out.", "A reflectance is a flat surface's at normal incidence, and the colour is that of its mirror reflection in daylight. They and ε are means over polarisations. The film is free-standing and has that mean ε, and the sunlight is AM1.5G. The sphere is far smaller than the wavelength, and a value for a range is a mean over photon energy.", "The lowest plasmon is taken as the first energy at which ε₁ rises through zero with an ε₂ under 2, or under 5 if that zero is sharp. The strongest peak of energy loss can lie far higher. Over 8 eV ε₁ often grazes zero, so the plasmon can be many eV wide, and another zero could have counted. Its energy hasn't been tested against measurement."], "values": {"unscreened_plasma_energy_of_free_electrons_eV": 1.76, "polarisation_of_plasmon_and_onset": "none, as they are those of the mean ε", "lowest_plasmon_eV": 10.91, "interband_onset_eV": null, "reflectance_percent": {"450 nm": 35, "550 nm": 35, "633 nm": 36, "650 nm": 37}, "permittivity_at_633_nm": {"ε1": 7.9, "ε2": 9.9}, "interband_ε2": {"0.5 eV": 0.57, "0.75 eV": 0.6, "1 eV": 7.1, "1.25 eV": 10, "1.5 eV": 12, "2 eV": 9.6, "3 eV": 9.3, "5 eV": 8.9}, "colour_CIELAB": {"L*": 66, "a*": 1, "b*": 0, "C*": 1}, "sunlight_absorbed_by_an_opaque_piece_percent": 63, "daylight_through_a_10_nm_film_percent": 41, "width_of_hyperbolic_range_eV": 0.0, "absorption_of_a_small_sphere_in_water_um2_per_um3": {"400 to 700 nm": 12, "700 to 1350 nm": 4.1}, "mean_interband_ε2_from_800_to_2500_nm": 6.2}, "structure": {"cell": {"a": 4.051, "c": 9.931}, "sites": [["Y", "1a", 0, 0, 0], ["Y", "2d", "1/3", "2/3", 0.328], ["As", "1b", 0, 0, 0.5], ["P", "2d", "1/3", "2/3", 0.8356]], "relaxed_in": "r²SCAN", "starting_structure": "a calculated one from the Open Quantum Materials Database"}, "ground_state": {"method": "r²SCAN", "program": "dft", "energy_above_hull_meV_per_atom": 3, "magnetic_order": "none"}, "notes_on_the_results": {"notes": ["The mean ε₁ first rises through zero at 0.46 eV, but with an ε₂ of 3.8 that is too damped to count as a plasmon. With such a loss a zero counts only if its width is under a fifth of its energy, and this one's width is 0.11 eV, which depends on the assumed damping. The lowest zero that is sharp, or has little loss, is the plasmon at 10.91 eV.", "Up to 8 eV, the mean ε₂ of the transitions between bands has a local peak of 12 at 1.6 eV. It is already over 1 at 0.3 eV, the lowest energy that is looked at, so no onset is given. But it falls under 1 higher up. Counting only energies below 5 eV, it stays there longest from 0.44 eV, and that stretch ends at 0.78 eV. A clear window, in which it stays under 1 just above the plasmon, is looked for only where the plasmon lies under 5 eV.", "The absorption of a small sphere of it in water has no strong, clear peak between 0.5 and 5 eV, but rises to 43 μm² per μm³ by 5 eV. The sphere's plasmon needs ε₁ near −3.5 and a small ε₂."]}, "run_times": {"this_property": ["r²SCAN single point with independent-particle optics (6 atoms, 540 k-points, 85 bands, k·p interpolation between the k-points): 26 s on 4 vCPUs (AMD EPYC)."]}}